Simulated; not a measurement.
{"formula": "Pd7B3", "space_group": "P6_3mc", "property": "orbital make-up of the electronic states", "method": {"name": "r²SCAN, with Löwdin's projections of the states", "program": "our DFT code", "known_error": "In our tests on 61 crystals, our DFT code and VASP agreed within 0.05 eV on a centre and 1 point on a share nine times in ten, but another choice of orbitals often changes a share by 10 to 60% of itself, and typically moves a centre by 0.1 eV, or by 0.3 for an early metal's d and 0.7 for a metal's p."}, "notes": ["Our DFT code projects the states on free atoms' orbitals, made orthogonal by Löwdin's method, and our own script averages over energy, so counts and shares are approximate.", "A shell's centre is the mean energy of the middle 80% of its filled states, over all its element's atoms, and its marks are the means around their 10% and 90% points. Its count includes its share of the bonds, so a formally empty shell has one too.", "Energies are from the Fermi level, and states are counted down to −12 eV, or −17 for B 2p. A shell may have gaps between its marks, so its centre is a mean and needn't be a level. Weight in a distant band can pull a mark far out, and the centre too.", "Densities of states are of both spins, and are converged to about 5%, except beside narrow peaks and in dips. Those at the Fermi level are averaged over about 0.1 eV, so beside a steep edge they take in its tail.", "The rest of the states lies in shells that aren't named, such as most elements' outer s, or in no orbital, as between the atoms. Most metals' empty p shells aren't projected on, so their neighbours' counts and shares take in part of that weight."], "values": {"filled_shells": {"Pd 4d": {"electrons_per_atom": 9.2, "centre_eV": -3.44, "lower_mark_eV": -5.9, "upper_mark_eV": -1.3}, "B 2p": {"electrons_per_atom": 2.3, "centre_eV": -4.82, "lower_mark_eV": -6.6, "upper_mark_eV": -1.3}}, "states_at_the_fermi_level_per_eV_per_atom": 0.35, "mean_states_per_eV_per_atom_in_ranges_from_the_fermi_level": {"−1.5 to 0 eV": 0.66, "−0.3 to 0 eV": 0.32, "0 to 0.3 eV": 0.31, "0 to 1.5 eV": 0.27}, "shares_at_the_fermi_level_percent": {"Pd 4d": 53, "B 2p": 27, "the rest": 20}, "states_at_the_fermi_level_per_eV_per_atom_of_its_element": {"Pd 4d": 0.27, "B 2p": 0.31}}, "structure": {"cell": {"a": 7.639, "c": 4.879}, "sites": [["Pd", "2b", "1/3", "2/3", 0], ["Pd", "6c", 0.1235, 0.8765, 0.1655], ["Pd", "6c", 0.4543, 0.5457, 0.526], ["B", "6c", 0.1886, 0.8114, 0.7715]], "relaxed_in": "r²SCAN", "starting_structure": "a calculated one from the Alexandria database"}, "ground_state": {"method": "r²SCAN", "program": "our DFT code", "energy_above_hull_meV_per_atom": 26, "magnetic_order": "none"}, "notes_on_the_results": {"notes": ["Within 1.5 eV of the Fermi level the density of states, per eV and atom and averaged over about 0.1 eV, is highest (1.32) at the lower end of that range. Within 1.5 eV of the Fermi level it is lowest (0.20) at the upper end of that range."]}, "run_times": {"this_property": ["Our DFT code, r²SCAN single point with density of states (20 atoms, 252 k-points, 1,400-point k-mesh for the density of states): 52 s on 16 vCPUs (AMD EPYC)."]}}